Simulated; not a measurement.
{"formula": "C13H10BrClN2PdS", "space_group": "P-1", "property": "electric field gradients and quadrupole couplings", "method": {"name": "r²SCAN+rVV10", "program": "dft", "known_error": "In our tests on 74 crystals, 83 quadrupole couplings of various elements lay typically 10% from the measured ones, and within 25% four times in five, though small ones can be far off."}, "notes": ["The gradients are for atoms at rest. Vzz is the tensor's principal value of largest size. A coupling is the size of eQVzz/h, for the isotope's tabulated quadrupole moment Q (Stone, IAEA, INDC(NDS)-0833, 2021). A site's number counts its element's sites in the structure's order.", "Our tests had no ²H, and no ¹⁴N in a molecule. Where water or a CH₃, NH₃ or NH₄ group turns, a measured coupling is an average, and can be far smaller."], "caution": "The crystal's structure or ground state is in some doubt; see the notes after the results.", "values": {"sites": {"N1": {"Vzz_1e21_V_per_m2": -10.8, "asymmetry": 0.1, "isotope": "14N", "quadrupole_coupling_size_MHz": 5.36, "highest_NQR_line_MHz": 4.16}, "N2": {"Vzz_1e21_V_per_m2": -3.97, "asymmetry": 0.53, "isotope": "14N", "quadrupole_coupling_size_MHz": 1.96, "highest_NQR_line_MHz": 1.73}, "H1": {"Vzz_1e21_V_per_m2": 2.86, "asymmetry": 0.07, "isotope": "2H", "quadrupole_coupling_size_MHz": 0.198, "highest_NQR_line_MHz": 0.152}, "H2": {"Vzz_1e21_V_per_m2": 2.8, "asymmetry": 0.03, "isotope": "2H", "quadrupole_coupling_size_MHz": 0.193, "highest_NQR_line_MHz": 0.147}, "H3": {"Vzz_1e21_V_per_m2": 2.89, "asymmetry": 0.06, "isotope": "2H", "quadrupole_coupling_size_MHz": 0.2, "highest_NQR_line_MHz": 0.153}, "H4": {"Vzz_1e21_V_per_m2": 2.87, "asymmetry": 0.06, "isotope": "2H", "quadrupole_coupling_size_MHz": 0.198, "highest_NQR_line_MHz": 0.151}, "H5": {"Vzz_1e21_V_per_m2": 2.76, "asymmetry": 0.04, "isotope": "2H", "quadrupole_coupling_size_MHz": 0.191, "highest_NQR_line_MHz": 0.145}, "H6": {"Vzz_1e21_V_per_m2": 2.9, "asymmetry": 0.05, "isotope": "2H", "quadrupole_coupling_size_MHz": 0.2, "highest_NQR_line_MHz": 0.153}, "H7": {"Vzz_1e21_V_per_m2": 2.75, "asymmetry": 0.04, "isotope": "2H", "quadrupole_coupling_size_MHz": 0.19, "highest_NQR_line_MHz": 0.145}, "H8": {"Vzz_1e21_V_per_m2": 2.89, "asymmetry": 0.05, "isotope": "2H", "quadrupole_coupling_size_MHz": 0.2, "highest_NQR_line_MHz": 0.152}, "H9": {"Vzz_1e21_V_per_m2": 2.85, "asymmetry": 0.05, "isotope": "2H", "quadrupole_coupling_size_MHz": 0.197, "highest_NQR_line_MHz": 0.15}, "H10": {"Vzz_1e21_V_per_m2": 2.83, "asymmetry": 0.08, "isotope": "2H", "quadrupole_coupling_size_MHz": 0.196, "highest_NQR_line_MHz": 0.15}, "Pd": {"Vzz_1e21_V_per_m2": null}, "C1": {"Vzz_1e21_V_per_m2": 2.27, "asymmetry": 0.32}, "C2": {"Vzz_1e21_V_per_m2": -3.83, "asymmetry": 0.47}, "C3": {"Vzz_1e21_V_per_m2": 3.23, "asymmetry": 0.12}, "C4": {"Vzz_1e21_V_per_m2": 2.47, "asymmetry": 0.49}, "C5": {"Vzz_1e21_V_per_m2": -2.21, "asymmetry": 0.24}, "C6": {"Vzz_1e21_V_per_m2": 3.54, "asymmetry": 0.34}, "C7": {"Vzz_1e21_V_per_m2": 3.16, "asymmetry": 0.04}, "C8": {"Vzz_1e21_V_per_m2": 2.96, "asymmetry": 0.33}, "C9": {"Vzz_1e21_V_per_m2": -2.43, "asymmetry": 0.07}, "C10": {"Vzz_1e21_V_per_m2": 3.15, "asymmetry": 0.04}, "C11": {"Vzz_1e21_V_per_m2": -2.44, "asymmetry": 0.28}, "C12": {"Vzz_1e21_V_per_m2": 3.33, "asymmetry": 0.04}, "C13": {"Vzz_1e21_V_per_m2": 2.87, "asymmetry": 0.21}, "S": {"Vzz_1e21_V_per_m2": -21.0, "asymmetry": 0.69, "isotope": "33S", "quadrupole_coupling_size_MHz": 35.3, "highest_NQR_line_MHz": 19.0}, "Br": {"Vzz_1e21_V_per_m2": 32.7, "asymmetry": 0.35, "isotope": "79Br", "quadrupole_coupling_size_MHz": 244, "highest_NQR_line_MHz": 125}, "Cl": {"Vzz_1e21_V_per_m2": 33.7, "asymmetry": 0.16, "Vzz_axis": "towards a neighbouring C", "isotope": "35Cl", "quadrupole_coupling_size_MHz": 66.7, "highest_NQR_line_MHz": 33.5}}}, "structure": {"cell": {"a": 7.195, "b": 8.803, "c": 11.229, "alpha": 106.59, "beta": 92.91, "gamma": 97.86}, "sites": [["N", "2i", 0.2223, 0.0835, 0.0174], ["N", "2i", 0.2641, 0.9423, 0.9807], ["H", "2i", 0.0852, 0.4403, 0.3696], ["H", "2i", 0.0791, 0.4677, 0.8581], ["H", "2i", 0.1384, 0.3616, 0.1445], ["H", "2i", 0.1892, 0.9784, 0.3907], ["H", "2i", 0.2227, 0.381, 0.9478], ["H", "2i", 0.2558, 0.0845, 0.7984], ["H", "2i", 0.2688, 0.3685, 0.7918], ["H", "2i", 0.3205, 0.961, 0.5798], ["H", "2i", 0.3985, 0.6862, 0.5151], ["H", "2i", 0.4296, 0.5383, 0.6718], ["Pd", "2i", 0.2842, 0.8167, 0.1006], ["C", "2i", 0.1181, 0.3224, 0.3236], ["C", "2i", 0.134, 0.2121, 0.3896], ["C", "2i", 0.1456, 0.2776, 0.1981], ["C", "2i", 0.1781, 0.0594, 0.335], ["C", "2i", 0.1899, 0.1253, 0.1413], ["C", "2i", 0.2074, 0.0138, 0.21], ["C", "2i", 0.2199, 0.4423, 0.8761], ["C", "2i", 0.2934, 0.9654, 0.7692], ["C", "2i", 0.3035, 0.8801, 0.8564], ["C", "2i", 0.3276, 0.8947, 0.6473], ["C", "2i", 0.3537, 0.7259, 0.8208], ["C", "2i", 0.3724, 0.74, 0.6111], ["C", "2i", 0.388, 0.6563, 0.698], ["S", "2i", 0.389, 0.6252, 0.9351], ["Br", "2i", 0.3251, 0.6887, 0.2635], ["Cl", "2i", 0.0954, 0.2651, 0.5463]], "relaxed_in": "r²SCAN+rVV10", "starting_structure": "a measured one from the Crystallography Open Database"}, "ground_state": {"method": "r²SCAN+rVV10", "program": "dft", "energy_above_hull_meV_per_atom": 343, "magnetic_order": "none"}, "notes_on_the_results": {"notes": ["In 10²¹ V/m², Vzz comes out as −5.68 (asymmetry 0.71) at Pd. That isn't given as a value, since it's what is left of large parts that cancel, on which our codes have disagreed.", "By Löwdin's projections, Cl's p orbital along the axis of Vzz holds 1.28 electrons, and the two across it 1.93 each on average. These counts move charge from anions to cations, so they compare only between sites with like neighbours, and to about 0.03 electron. In our tests such counts followed large changes of a gradient, but not always those of about 10%.", "The remaining notes are on the crystal's structure and ground state.", "In our tests on crystals of molecules, so narrow a gap in r²SCAN+rVV10 was typically 25 to 40% narrower than HSE06's."]}, "run_times": {"this_property": ["r²SCAN+rVV10 single point with electric field gradients (58 atoms, 72 k-points): 55 s on 16 vCPUs (Intel Xeon).", "r²SCAN+rVV10 single point (58 atoms, 72 k-points): 63 s on 16 vCPUs (AMD EPYC).", "Together these used 31 vCPU-minutes."]}}